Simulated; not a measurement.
{"formula": "RbCuZrS3", "space_group": "Cmcm", "property": "the gap's shift by zero-point motion and by warming, and its slope", "method": {"name": "the gap with temperature, starting from the crystal as relaxed in r²SCAN", "program": "VASP 6.6.1; our DFT code; the learned potential PET-OMAD; the learned potential PET-MAD", "settings": {"functional": "r2SCAN"}, "run_in": "r²SCAN", "by_quantity": ["band gap: r²SCAN's gap plus its shift to 300 K, by r²SCAN's harmonic phonons, and in part a learned potential's expansion of a structure that it relaxed and DFT didn't", "slope of the gap with temperature, zero-point shift of the gap: r²SCAN's harmonic phonons, and in part a learned potential's expansion of a structure that it relaxed and DFT didn't"], "in_general": "Second-order perturbation theory (Allen, Heine and Cardona, non-adiabatic) shifts the ground state's band edges by PBEsol's or r²SCAN's harmonic phonons, corrected for long polar waves. Thermal expansion comes from a learned potential, which relaxes the crystal itself, and its effect from the ground state's method. Anharmonicity, spin–orbit coupling and excitons are omitted. PBE's zero-point shifts mostly lie within 25% of measured ones (Miglio and others, 2020), and slopes are usually too gentle. A run that names no functional takes r²SCAN where the tool allows that for the crystal, and otherwise PBEsol. In our tests on 15 crystals, r²SCAN's zero-point shifts were 40% over measured ones at the median. PBEsol's shifts are ABINIT's or Quantum ESPRESSO 7.5's, with our own pseudopotentials. r²SCAN's are VASP's, from displaced supercells. Our scripts join the sums and work out α, the expansion, supercells' force constants and, outside ABINIT, the longest waves."}, "caution": "Some of these results are doubtful; see the notes after them.", "structure": {"cell": {"a": 3.767, "b": 14.742, "c": 9.83}, "sites": [["Rb", "4c", 0, 0.2571, 0.25], ["Cu", "4c", 0, 0.5345, 0.25], ["Zr", "4a", 0, 0, 0], ["S", "4c", 0, 0.9416, 0.25], ["S", "8f", 0, 0.3841, 0.553]], "relaxed_in": "r²SCAN", "starting_structure": "a calculated one from the Alexandria database"}, "values": {"zero-point_shift_of_the_gap_with_r²SCAN's_phonons_in_meV": -159, "shift_of_the_gap_at_300_K_from_the_static_crystal's_with_r²SCAN's_phonons_in_meV": -240, "change_of_the_gap_with_temperature_near_300_K_with_r²SCAN's_phonons_in_meV/K": -0.442, "change_of_the_gap_with_temperature_near_300_K_at_a_fixed_lattice_with_r²SCAN's_phonons_in_meV/K": -0.424, "zero-point_shift_of_the_gap_at_a_fixed_lattice_with_r²SCAN's_phonons_in_meV": -160, "shift_of_the_gap_at_300_K_at_a_fixed_lattice_with_r²SCAN's_phonons_in_meV": -236, "band_gap_at_300_K_with_r²SCAN's_phonons_in_eV": 0.61, "Fröhlich_coupling_α_of_the_more_strongly_coupled_carrier_with_r²SCAN's_phonons": 2.8}, "notes_on_the_results": {"notes": ["The gap with temperature, by the non-adiabatic theory of Allen, Heine and Cardona in VASP, with r²SCAN's electrons and harmonic phonons in the ground state's own cell. Between the ground state's band edges this calculation has a gap of 0.85 eV.", "At a fixed lattice, zero-point motion moves the valence edge (at Γ) by +69 meV and the conduction edge (at Γ) by −91, and so the gap by −160. At 300 K these are +91, −145 and −236 meV.", "For comparison, the long-range field of polar phonons alone would bind a hole by 68 meV (α = 2.3, with ⟨√m⟩² = 0.84 electron masses), and an electron by 84 meV (α = 2.8, with ⟨√m⟩² = 1.3 electron masses). That is Fröhlich's αħω, with ε∞ = 6.9, ε₀ = 32.1 and a mean polar phonon of 30 meV. The Born charges and ε∞ are by perturbation theory in our DFT code, with r²SCAN.", "The phonons' mean energy is 23 meV. The atoms' root mean square displacements along one axis at 0 and 300 K are, in pm: S 5.1 and 9.3; Cu 5.1 and 11.6; Rb 5.4 and 13.9; Zr 4.1 and 9.4.", "The thermal expansion is by the quasi-harmonic approximation to first order, in the learned potential PET-OMAD, on a structure that the potential relaxed and DFT didn't. Put on the ground state's own cell, it changes the volume by +0.69% at 0 K and +2.21% at 300 K, by which temperature it has changed a by +0.38%, b by +1.28% and c by +0.54%. In r²SCAN that moves the gap by +1 and −4 meV, with a slope of −0.018 meV/K near 300 K. A second learned potential, PET-MAD, gives its own expansion, likewise of a structure that it relaxed, by which the gap in r²SCAN moves by +4 and +5 meV, with a slope of +0.011 meV/K. Such potentials' expansions are typically 10 to 20% off measurement, and they often err on which axis expands more.", "In all, the gap lies −159 meV from the static crystal's at 0 K, and −240 meV at 300 K. Near 300 K it changes by −0.442 meV/K: −0.424 by vibrations and −0.018 by expansion. With r²SCAN's static gap of 0.85 eV, that leaves 0.61 eV at 300 K.", "The phonons were calculated in one supercell, of 72 atoms and with one wave vector for its electrons, and interpolated to a mesh of 20×20×8, with a correction for longer polar waves. Halving that mesh moves the shifts at 0 and 300 K by 29 and 11 meV, and the slope by 0.11 meV/K, so they are rough. Another valley lies close to the conduction edge, and may shift differently. The sum's broadening, of 20 meV, makes the polar phonons' part of the slope a tenth or two too steep."], "on_the_method": {"caveats": ["The phonons were calculated in one supercell, of 72 atoms and with one wave vector for its electrons, and interpolated to a mesh of 20×20×8, with a correction for longer polar waves. Halving that mesh moves the shifts at 0 and 300 K by 29 and 11 meV, and the slope by 0.11 meV/K, so they are rough.", "A second learned potential, PET-MAD, gives its own expansion, likewise of a structure that it relaxed, by which the gap in r²SCAN moves by +4 and +5 meV, with a slope of +0.011 meV/K. Such potentials' expansions are typically 10 to 20% off measurement, and they often err on which axis expands more."]}}, "run_times": {"this_calculation": ["Our DFT code, r²SCAN single point, 8 runs (12 atoms): from 11 s (144 k-points) to 16 s (120 k-points) on 4 vCPUs (AMD EPYC), summing to 1.8 min.", "Our DFT code, r²SCAN DFPT permittivity and Born charges with their ground state (12 atoms, 120 k-points, 450-point k-mesh for the density and further k-points of its own for the field's response): 2.0 min on 16 vCPUs (Intel Xeon).", "The learned potential PET-OMAD, relaxation, and quasi-harmonic phonons in supercells (12-atom unit cell): 2.0 min on 4 vCPUs (AMD EPYC).", "Our DFT code, r²SCAN single point with band energies, 6 runs (12 atoms): from 8 s (120 k-points, bands at 12 k-points) to 13 s (120 k-points, bands at 26 k-points) on 4 vCPUs (AMD EPYC), summing to 61 s.", "Our DFT code, r²SCAN single point with band energies, 4 runs (12 atoms, bands at 54 k-points): from 6 s (96 k-points) to 10 s (80 k-points) on 16 vCPUs (AMD EPYC), summing to 29 s.", "The learned potential PET-MAD, relaxation, and quasi-harmonic phonons in supercells (12-atom unit cell): 2.8 min on 4 vCPUs (AMD EPYC)."]}}